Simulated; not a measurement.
{"material": "amorphous ZrO₂", "defect": "Y in place of Zr", "method": "These results are calculated by density functional theory, in the hybrid HSE06 unless a key names another functional. The film is modelled by 6 periodic cells, with no surface, which were chosen from 12 for a low energy and a wide gap. First the learned potential PET-MAD-S 1.6 quenched them from the melt at about 70 K/ps, with springs to keep hot anions from pairing. r²SCAN then aged each by keeping whichever of over 100 local disturbances lowered it, and r²SCAN+rVV10 relaxed it to zero stress. Plain r²SCAN then relaxed its atoms once more. Each site is a random Zr atom of a cell. The film only relaxes about the defect, and isn't melted or annealed with it, so an impurity that was there during growth may be bonded otherwise. Our plane-wave PAW DFT code relaxed each charge at fixed volume and spin, first in r²SCAN (500 eV) from distorted starts and from the neighbouring charges' structures, and then in HSE06 (450 eV) from the best of those, at Γ. Spin–orbit coupling and zero-point motion are left out. Charged cells have Kumagai and Oba's correction, and vertical levels that of Gake et al., both in our own code, with the film's dielectric constants from perturbation theory in r²SCAN, at Γ in one to three of its cells.", "known_error": "In our tests, mostly on vacancies, H and main-group guests in oxides and nitrides, a site's thermodynamic level in HSE06 moved by 0.05 eV in VASP at the same structures (root mean square), by 0.2 in a cell four times as large, and by 0.2 with 60% more starts, which moved a mean of six sites by 0.1. Most hardly moved, and a few by 1 eV or more. Those starts moved HSE06's vertical levels by 0.4 eV, and formation energies in both HSE06 and r²SCAN by 0.2, apart from two sites in Si₃N₄. Where we compared them, HSE06's gaps of such cells lay from about 1.5 eV under measured ones (SiO₂ and AlN) to about 1 over (Nb₂O₅), so whether a level near an edge is in a real film's gap isn't settled.", "check_against_measurements": "In HSE06, eleven vertical levels in amorphous oxides were 0.9 eV from measured absorption, photoemission and detrapping energies (root mean square), which misses our bar of 0.6, though an absorption also has the attraction that these leave out. The error in a change was 1.2 eV, against 2.1 for predicting none. HSE06's thermodynamic levels in two silicate glasses failed against redox potentials in melts: under 80% of pairs were in order, and changes were worse than predicting none. A melt compensates each charge and these cells don't, and the errors follow the defect's charge, by about 1 eV for each unit.", "definitions": "A level is the Fermi level at which two relaxed charges are equal in energy, whatever barrier lies between them. A vertical level keeps the atoms of its first charge, and has no attraction between electron and hole. Each method's edges are its own highest filled and lowest empty levels of the same cell with nothing added. They can be tail states, and they and the film's own traps can lie on the miscoordinated atoms that a fast quench leaves. U is the level at which a charge gains an electron less that at which it loses one. It is given only at sites where every carrier is on or beside the defect, and the spin on the Y changes in both steps with no bond between anions made or broken, so its mean needn't be the difference of the mean levels. A carrier counts as spread if under about half of it lies in a sphere of 15 atoms' volume. So small a cell can't hold a shallow, hydrogen-like state. A state with no unpaired electron is spin-restricted. Each method has its own state of each charge, which is the lowest that it found, except that one with a spread carrier has to be 0.7 eV lower to count, and one with a carrier trapped elsewhere 0.5 eV. Charges that weren't tried can be lower, as the film itself can trap further carriers. A bond is any contact within 0.45 Å of the covalent radii's sum that no third atom bridges at over 80°. Formation energies have the Fermi level at the method's own valence edge, and exchange atoms with hcp Y and ω-Zr. They leave out what the glass itself gained, where undoing the defect shows a gain. If the Y held all the change, its formal valence would be the charge plus 4. An atom's spin or share is that in its Voronoi cell.", "charges_tried": ["0", "−1"], "site": "6 of 6", "place_angstrom": [1.09, 4.3, 6.12], "bonds_of_the_Zr_that_was_there_in_r2scan": "O at 2.05, O at 2.10, O at 2.11, O at 2.12, O at 2.12, O at 2.15, O at 2.45 Å", "the_host_cells_atoms_by_number_of_bonds_in_r2scan": {"O": {"2": 3, "3": 46, "4": 23}, "Zr": {"5": 1, "6": 15, "7": 19, "8": 1}}, "structure_before_relaxing_made_from_the_r2scan_host": {"lattice_angstrom": [[10.994, 0.081, 0.074], [0.081, 10.905, 0.126], [0.074, 0.126, 11.398]], "positions_angstrom": {"O1": [4.86, 6.27, 2.72], "O2": [1.33, 9.78, 9.16], "O3": [1.56, 4.63, 2.19], "O4": [8.63, 9.08, 5.44], "O5": [1.15, 8.59, 0.86], "O6": [3.17, 3.55, 7.18], "O7": [1.29, 1.63, 1.76], "O8": [3.25, 0.79, 4.55], "O9": [8.78, 1.88, 11.35], "O10": [1.94, 6.89, 8.3], "O11": [4.23, 0.2, 7.14], "O12": [4.74, 4.0, 4.58], "O13": [1.36, 8.25, 5.72], "O14": [10.68, 7.02, 3.38], "O15": [9.12, 9.49, 0.29], "O16": [6.85, 5.17, 5.95], "O17": [9.93, 2.84, 2.06], "O18": [4.96, 5.86, 8.53], "O19": [7.55, 9.6, 9.31], "O20": [2.74, 5.62, 5.71], "O21": [7.05, 10.8, 6.62], "O22": [7.15, 7.21, 10.56], "O23": [6.08, 8.7, 4.34], "O24": [2.41, 1.27, 8.63], "O25": [8.53, 10.79, 3.04], "O26": [8.61, 3.41, 7.22], "O27": [5.68, 0.13, 3.44], "O28": [7.58, 5.42, 1.07], "O29": [0.25, 1.06, 4.26], "O30": [7.29, 3.99, 10.38], "O31": [9.87, 10.48, 9.27], "O32": [3.7, 9.11, 5.3], "O33": [3.99, 8.4, 8.26], "O34": [10.1, 6.32, 1.08], "O35": [4.88, 6.81, 5.82], "O36": [9.74, 4.17, 11.08], "O37": [2.22, 6.03, 0.09], "O38": [5.79, 3.35, 7.77], "O39": [5.4, 1.76, 5.48], "O40": [8.26, 4.4, 3.23], "O41": [3.13, 10.69, 11.05], "O42": [10.56, 3.95, 4.82], "O43": [4.65, 7.76, 10.76], "O44": [3.84, 3.52, 2.21], "O45": [0.65, 4.57, 8.17], "O46": [1.56, 3.14, 10.99], "O47": [7.77, 1.54, 8.84], "O48": [0.28, 0.12, 0.01], "O49": [0.97, 2.34, 6.91], "O50": [8.19, 2.13, 5.07], "O51": [9.76, 0.25, 6.69], "O52": [10.43, 7.45, 10.1], "O53": [6.68, 10.76, 0.66], "O54": [9.17, 5.47, 8.89], "O55": [4.88, 5.27, 11.4], "O56": [10.93, 6.08, 6.26], "O57": [7.51, 7.74, 2.2], "O58": [3.2, 4.48, 9.71], "O59": [2.13, 3.36, 4.54], "O60": [9.99, 8.19, 7.39], "O61": [2.49, 6.91, 3.2], "O62": [8.65, 6.5, 4.8], "O63": [4.62, 2.54, 10.69], "O64": [10.85, 9.64, 4.29], "O65": [10.77, 2.22, 9.39], "O66": [2.59, 9.57, 2.97], "O67": [6.43, 2.47, 2.07], "O68": [5.2, 10.3, 9.78], "O69": [3.85, 0.82, 1.68], "O70": [1.78, 10.8, 6.7], "O71": [5.13, 8.7, 1.71], "O72": [6.96, 8.06, 7.41], "Zr73": [1.81, 3.17, 8.94], "Zr74": [4.86, 4.76, 6.45], "Zr75": [8.81, 6.31, 2.68], "Zr76": [0.59, 2.77, 3.28], "Zr77": [10.78, 2.15, 0.3], "Zr78": [8.27, 11.0, 10.63], "Zr79": [2.06, 10.68, 1.35], "Zr80": [8.59, 9.63, 7.56], "Zr81": [4.85, 0.69, 11.36], "Zr82": [5.99, 8.37, 9.26], "Zr83": [8.92, 3.3, 9.26], "Zr84": [1.01, 6.73, 1.73], "Zr85": [5.31, 10.55, 5.5], "Zr86": [2.97, 1.64, 6.38], "Zr87": [1.74, 10.13, 4.79], "Zr88": [10.83, 6.56, 8.28], "Zr89": [9.38, 0.24, 4.6], "Zr90": [4.16, 8.17, 3.35], "Zr91": [8.58, 4.17, 5.24], "Zr92": [4.9, 2.08, 3.3], "Zr93": [6.91, 7.29, 5.61], "Zr94": [7.09, 1.93, 6.89], "Zr95": [8.93, 6.11, 10.81], "Zr96": [6.99, 9.75, 2.47], "Zr97": [0.28, 0.51, 7.99], "Zr98": [10.95, 9.33, 10.79], "Zr99": [10.35, 7.87, 5.25], "Zr100": [8.01, 3.36, 1.32], "Zr101": [3.33, 10.3, 8.94], "Zr102": [2.94, 4.11, 0.49], "Zr103": [3.01, 7.53, 6.56], "Zr104": [3.26, 4.99, 3.58], "Zr105": [5.44, 4.09, 9.67], "Zr106": [3.37, 6.56, 9.74], "Zr107": [5.81, 6.78, 0.9], "Y108": [1.09, 4.3, 6.12]}}, "gap_in_hse06_ev": 5.24, "gap_in_r2scan_ev": 4.07, "levels": [{"charges": "0/−1", "above_valence_edge_in_hse06_ev": 1.08, "below_conduction_edge_in_hse06_ev": 4.16, "above_valence_edge_in_r2scan_ev": 0.41, "notes_on_hse06": ["Here a carrier lies mainly on the film's atoms beyond the defect's first neighbours at charge 0, in a trap that the film has anyway or that the defect made."]}], "states_in_hse06": [{"charge": "0", "unpaired_electrons": 1, "carriers": "some trapped elsewhere in the film", "lowest_of_the_charges_tried_at_fermi_levels": "below 1.08 eV", "formation_energy_in_r2scan_ev": 2.43, "bonds_of_the_added_Y": "O at 2.19, O at 2.22, O at 2.24, O at 2.24, O at 2.25, O at 2.25, O at 2.51 Å", "atoms_with_most_spin": [{"atom": "O50", "spin": 0.81, "from_the_added_atom_angstrom": 4.5, "bonds": "Zr at 2.14, Zr at 2.40, Zr at 2.46 Å"}, {"atom": "O26", "spin": 0.16, "from_the_added_atom_angstrom": 3.6, "bonds": "Zr at 2.12, Zr at 2.15, Zr at 2.16 Å"}], "other_minima": [{"uncorrected_energy_over_this_in_hse06_ev": 0.34, "unpaired_electrons": 1}, {"uncorrected_energy_over_this_in_hse06_ev": 0.71, "unpaired_electrons": 1, "carriers": "on or beside the defect"}], "unpaired_electrons_tried_in_either_method": [1], "starts": {"HSE06": 3, "r²SCAN": 9}, "largest_force_ev_per_angstrom": 0.034, "relaxed_positions_of_atoms_that_moved_over_0.15_angstrom": {"O29": [0.36, 0.95, 4.26], "O30": [7.32, 4.12, 10.26], "O39": [5.59, 1.76, 5.37], "O40": [8.37, 4.5, 3.31], "O42": [10.56, 3.81, 4.72], "O50": [8.32, 2.22, 5.15], "O56": [10.4, 5.89, 6.28], "O62": [8.54, 6.67, 4.71], "O67": [6.52, 2.51, 2.2], "Zr89": [9.49, 0.12, 4.61], "Zr91": [8.8, 4.56, 5.35], "Zr100": [8.1, 3.39, 1.45]}}, {"charge": "−1", "unpaired_electrons": 0, "lowest_of_the_charges_tried_at_fermi_levels": "above 1.08 eV", "formation_energy_in_r2scan_ev": 2.85, "correction_included_in_hse06_ev": 0.07, "bonds_of_the_added_Y": "O at 2.17, O at 2.22, O at 2.23, O at 2.23, O at 2.25, O at 2.27, O at 2.51 Å", "unpaired_electrons_tried_in_either_method": [0], "starts": {"HSE06": 1, "r²SCAN": 7}, "largest_force_ev_per_angstrom": 0.02, "relaxed_positions_of_atoms_that_moved_over_0.15_angstrom": {"O4": [8.55, 8.91, 5.55], "O20": [2.88, 5.63, 5.66], "O25": [8.51, 10.69, 3.18], "O45": [0.61, 4.57, 8.32], "O56": [10.73, 6.09, 6.34], "O60": [10.1, 8.29, 7.46], "O63": [4.72, 2.44, 10.62], "O64": [10.82, 9.68, 4.47]}}]}